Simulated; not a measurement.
{"material": "A stack of MoSe₂, WSe₂ and WSe₂, from the bottom, stacked as AbA BaB CbC", "series": ["A stack of MoSe₂, WSe₂ and WSe₂, from the bottom: the stacking changes"], "method": "Plane-wave PAW DFT in VASP, with static nuclei and a dipole correction, for a free-standing stack. It's relaxed in r²SCAN+rVV10 at 380 eV and 12×12 k-points, and again in each of rev-vdW-DF2, optB86b-vdW and LDA, on that method's own lattice. The layers are strained to one lattice, at which their tensions cancel, so there is no moiré. HSE06-D3(BJ) gives single points on the r²SCAN+rVV10 structures, at 350 eV and 9×9 k-points. Levels are generalised Kohn–Sham ones, on the mesh and the lines of symmetry, or for HSE06 on its mesh and at the main method's edges and valleys. Spin–orbit coupling is left out unless it's named, and starts with spin were tried in r²SCAN+rVV10. Each layer's type of structure is assumed, and it may never have been made in that form. The stacking is chosen, and keeps its threefold symmetry. It needn't be the lowest. The FFT grids are set by hand, so that compared runs share them, and VASP warns wherever one is under its accurate size.", "definitions": "A stacking's letters are its planes' sites from the bottom, with capitals for the anions and a space between layers. Two layers are parallel if the sites run the same way from the first plane of each to its second. The binding energy is against the layers alone on the same lattice, per area of one interface, and a spacing is between the facing planes of atoms. The potential's step is the electrostatic potential in the vacuum above less that below, and so is positive where the dipole points up. An electron's vacuum level is that much higher below than above. The polarisation is the dipole per area, which is ε₀ times the step. The moved electrons are those that cross the middle of a gap as the layers are put together.", "known_errors": ["Against measurements, r²SCAN+rVV10's mean absolute error, as a share of their mean, is 16% for the steps of BN's and four dichalcogenides' parallel stacks of 2 to 6 layers (chiefly Wang et al., arXiv:2108.07659, and Cao et al., arXiv:2407.20303; 14 values, mostly too low; 18% in changes between like cases, with 13 of 16 the right way; mark met); 0.3% for hexagonal layers' lattice constants, against their bulk crystals' (11 values, mostly too high; 2.2% in changes between like cases, with 53 of 53 the right way; mark met); 1.6% for the distances between layers' middles, against their bulk crystals' (13 values, mostly too high; 3.4% in changes between like cases, with 67 of 67 the right way; mark met). The marks are our own, and were set beforehand.", "r²SCAN+rVV10's steps are 10% off measured ones in bilayers and 20% in thicker stacks, for BN and dichalcogenides. It puts MoS₂'s above those of WS₂, MoSe₂ and WSe₂, where the one study of all four puts it lowest.", "The LDA has no long-range dispersion. Its binding energies in an early sample of bilayers differ from r²SCAN+rVV10's by 34% (144 cases, mostly below, and 50% at worst).", "Band edges and gaps weren't checked against measurements. These methods' gaps, HSE06's included, are usually under a free layer's quasiparticle gap."], "layers": [{"layer": "MoSe₂", "structure": "trigonal prismatic (H)", "r²SCAN+rVV10": {"own_lattice_constant_A": 3.302, "strain_percent": 0.02, "size_of_its_own_step_V": 0.0}}, {"layer": "WSe₂", "structure": "trigonal prismatic (H)", "r²SCAN+rVV10": {"own_lattice_constant_A": 3.303, "strain_percent": -0.01, "size_of_its_own_step_V": 0.0}}], "each_layer_against_the_one_below": ["antiparallel", "parallel"], "lattice_constant_A": {"r²SCAN+rVV10": 3.303, "rev-vdW-DF2": 3.297, "optB86b-vdW": 3.295, "LDA": 3.25}, "binding_energy_meV_per_A2": {"r²SCAN+rVV10": 21.86, "LDA": 13.0}, "spacings_from_the_bottom_A": {"r²SCAN+rVV10": [3.262, 3.282], "rev-vdW-DF2": [3.167, 3.184], "optB86b-vdW": [3.179, 3.198], "LDA": [3.056, 3.084]}, "potential's_step_mV": {"r²SCAN+rVV10": 82.8, "rev-vdW-DF2": 93.4, "optB86b-vdW": 90.1, "LDA": 110.9, "HSE06-D3(BJ)": 72.6}, "methods_agree_on_its_sign": "yes", "polarisation_pC_per_m": {"r²SCAN+rVV10": 0.733, "rev-vdW-DF2": 0.827, "optB86b-vdW": 0.798, "LDA": 0.982, "HSE06-D3(BJ)": 0.643}, "electrons_moved_up_across_each_gap_1e12_per_cm2": {"r²SCAN+rVV10": [-1.11, -1.33]}, "gap_eV": {"r²SCAN+rVV10": 1.188, "rev-vdW-DF2": 1.07, "rev-vdW-DF2 with spin–orbit coupling": 0.96, "optB86b-vdW": 1.094, "LDA": 1.007, "HSE06": 1.554}, "valence_and_conduction_edges_against_the_vacuum_above_eV": {"r²SCAN+rVV10": [-5.107, -3.919], "rev-vdW-DF2": [-5.109, -4.039], "rev-vdW-DF2 with spin–orbit coupling": [-5.044, -4.084], "optB86b-vdW": [-5.076, -3.982], "LDA": [-5.074, -4.068], "HSE06": [-5.29, -3.736]}, "their_places": {"r²SCAN+rVV10": ["Γ, with 16%, 62% and 22% on the layers from the bottom", "K, with 100%, 0% and 0% on the layers from the bottom"], "rev-vdW-DF2 with spin–orbit coupling": ["K, with 2%, 97% and 1% on the layers from the bottom", "0.56 of the way from Γ to K, with 40%, 40% and 20% on the layers from the bottom"], "HSE06": ["Γ, with 14%, 62% and 23% on the layers from the bottom", "K, with 100%, 0% and 0% on the layers from the bottom"]}, "r²SCAN+rVV10_structure": {"cell_A": [[2.8604, -1.6514, 0.0], [2.8604, 1.6514, 0.0], [0.0, 0.0, 31.0]], "fractional_positions": {"Se": "0.0000 0.0000 0.2334; 0.0000 0.0000 0.3406; 0.3333 0.3333 0.4458; 0.3333 0.3333 0.5534; 0.6667 0.6667 0.6593; 0.6667 0.6667 0.7668", "Mo": "0.3333 0.3333 0.2869", "W": "0.0000 0.0000 0.4996; 0.3333 0.3333 0.7131"}}, "run_times": ["r²SCAN+rVV10 relaxation in VASP, 8 runs (3 atoms): 38 to 112 s each on 8 vCPUs (AMD EPYC).", "r²SCAN+rVV10 relaxation in VASP, 5 runs (3 to 9 atoms): 89 to 414 s each on 16 vCPUs (AMD EPYC, Intel Xeon).", "r²SCAN+rVV10 single point and bands in VASP (9 atoms): 350 s on 16 vCPUs (AMD EPYC).", "rev-vdW-DF2 relaxation in VASP, 11 runs (3 to 9 atoms): 27 to 293 s each on 8 vCPUs (AMD EPYC, Intel Xeon).", "rev-vdW-DF2 single point and bands in VASP (9 atoms): 199 s on 16 vCPUs (AMD EPYC).", "rev-vdW-DF2 single point and bands with spin–orbit coupling in VASP (9 atoms): 488 s on 32 vCPUs (AMD EPYC).", "optB86b-vdW relaxation in VASP, 11 runs (3 to 9 atoms): 34 to 292 s each on 8 vCPUs (AMD EPYC, Intel Xeon).", "optB86b-vdW single point and bands in VASP (9 atoms): 215 s on 16 vCPUs (AMD EPYC).", "LDA relaxation in VASP, 11 runs (3 to 9 atoms): 19 to 286 s each on 8 vCPUs (AMD EPYC).", "LDA single point and bands in VASP (9 atoms): 150 s on 16 vCPUs (AMD EPYC).", "r²SCAN+rVV10 single points with spin in VASP (9 atoms): 546 s on 16 vCPUs (AMD EPYC).", "r²SCAN+rVV10 single points of the layers, together and alone, in VASP (9 atoms): 205 s on 16 vCPUs (AMD EPYC).", "HSE06-D3(BJ) single point in VASP (9 atoms): 8,665 s on 32 vCPUs (AMD EPYC)."]}